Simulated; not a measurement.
{"material": "amorphous Sm₀.₈Si₀.₂O₁.₃₇N₀.₁₅ on Ge", "family": "amorphous insulators on silicon, germanium and other cubic channels", "design": {"channel": "Ge", "host": "Sm", "guest": "Si", "share": 0.2, "nitrogen": 0.1}, "what": "one cell of amorphous Sm₀.₈Si₀.₂O₁.₃₇N₀.₁₅", "formula": "Sm32N6O55Si8", "method": "Quenched from the melt with the learned potential PET-MAD, which also gave the vibrations, and relaxed with its cell in r²SCAN (our DFT code). The gap with vibrations is from one snapshot, so its difference from the gap at rest is noisy. A gap is at Γ. It passes over one filled level for every 20 anions, and up to as many empty ones that are spread over fewer than ten atoms. The optical permittivity is from r²SCAN in VASP.", "check_against_measurements": {"summary": "This method failed its check, against internal photoemission from one group on 12 channels and photoemission from seven groups on silicon. Between channels, a change in the insulator's conduction edge over the channel's valence edge was 0.68 eV off (root mean square), where 0.5 was allowed and predicting no change gives 0.70. A change of insulator was 0.69 eV off for electrons, against 0.64, and 0.87 for holes, against 0.92. Without silica, both were about twice as far off as predicting no change. Against internal photoemission, the conduction edges of insulators other than silica lay 0.5 eV too low on silicon, on average, and 0.5 eV too high on germanium. Barriers for holes were 0.7 eV too high on average, and Al₂O₃'s and HfO₂'s on silicon 0.9 to 2.3 eV too high. Nine of the alloy channels weren't compared, SiGe among them. The channel's gap, which the barrier for electrons subtracts, is unchecked, as are the density, the permittivity and the bonds.", "properties": {}}, "known_limit": "Where our DFT code holds a lanthanide's 4f shell in the core, it uses pslibrary's PAW files with an added f projector. That projector was set by agreement with VASP, so a repeat in VASP isn't wholly independent.", "caveats": ["The learned potential treated Sm as Y. DFT has Sm with its 4f shell in the core, so the edges leave out any 4f levels.", "By our own rule, a cell is partly crystallised if its cations' strongest Bragg peak is over half a perfect crystal's. Glassy ones have 0.15 to 0.4 of it, and some lie between.", "The hybrid's gaps of these glasses can miss those of real films by about 2 eV either way. Silica's is 9.9 eV against a measured 8.9 (Afanas'ev and Stesmans, 2000)."], "quench_ps": 13.8, "partly_crystallised": false, "density_g_cm3": 6.506, "optical_permittivity_zz": 3.929, "gap_ev": {"r2scan": 3.431, "hse06": 4.309, "dielectric_dependent_pbe0": 5.076, "dielectric_dependent_pbe0_with_vibrations": 5.063}, "cations": {"Si": {"anions_around": 4.0, "median_bond_angstrom": 1.649}, "Sm": {"anions_around": 6.406, "median_bond_angstrom": 2.385}}, "largest_force_left_ev_angstrom": 0.047, "structure_from_learned_potential": {"lattice_angstrom": [[11.335, 0.0, 0.0], [0.0, 11.335, 0.0], [0.0, 0.0, 11.335]], "sites_fractional": [["O", 0.1101, 0.4255, 0.8143], ["O", 0.9071, 0.3921, 0.6469], ["O", 0.051, 0.3197, 0.1365], ["O", 0.1815, 0.0944, 0.1387], ["Sm", 0.9652, 0.7925, 0.54], ["O", 0.6051, 0.4134, 0.8418], ["O", 0.1272, 0.5547, 0.3452], ["O", 0.8809, 0.1408, 0.9776], ["N", 0.4959, 0.1396, 0.3395], ["Si", 0.5145, 0.9937, 0.3826], ["Sm", 0.113, 0.2234, 0.296], ["O", 0.358, 0.1128, 0.9235], ["O", 0.6913, 0.3838, 0.1055], ["Si", 0.4751, 0.0398, 0.9722], ["O", 0.2836, 0.5275, 0.5262], ["O", 0.5237, 0.5971, 0.9997], ["Si", 0.2292, 0.4812, 0.8792], ["O", 0.9334, 0.9339, 0.1821], ["Sm", 0.7465, 0.0063, 0.9003], ["O", 0.1254, 0.9076, 0.8718], ["Sm", 0.311, 0.9514, 0.1854], ["Sm", 0.9595, 0.548, 0.7737], ["Sm", 0.5618, 0.2173, 0.1561], ["Sm", 0.204, 0.7039, 0.9921], ["O", 0.5215, 0.386, 0.2691], ["Sm", 0.9937, 0.1347, 0.5497], ["Sm", 0.2587, 0.3275, 0.6218], ["Sm", 0.2434, 0.9313, 0.4687], ["O", 0.926, 0.7785, 0.3422], ["O", 0.0188, 0.7025, 0.8971], ["Sm", 0.7285, 0.7632, 0.7248], ["N", 0.6863, 0.9696, 0.7186], ["O", 0.64, 0.5786, 0.3798], ["Sm", 0.8067, 0.0505, 0.3194], ["Si", 0.3627, 0.2102, 0.3502], ["O", 0.8766, 0.1193, 0.7229], ["Si", 0.0006, 0.8369, 0.8492], ["Sm", 0.9812, 0.2602, 0.8155], ["Sm", 0.0348, 0.0383, 0.0272], ["Sm", 0.7079, 0.4051, 0.6704], ["O", 0.2608, 0.1134, 0.388], ["Sm", 0.0342, 0.5192, 0.1737], ["N", 0.2178, 0.4976, 0.0319], ["O", 0.8727, 0.5704, 0.0781], ["Sm", 0.4861, 0.2665, 0.8401], ["Sm", 0.2266, 0.6871, 0.6472], ["Sm", 0.7154, 0.4136, 0.3091], ["Sm", 0.7131, 0.7481, 0.3617], ["O", 0.4067, 0.9064, 0.3468], ["O", 0.7793, 0.7599, 0.5415], ["O", 0.4349, 0.3145, 0.0369], ["O", 0.3846, 0.1824, 0.6848], ["O", 0.6432, 0.9372, 0.3526], ["O", 0.6901, 0.7604, 0.1694], ["O", 0.7498, 0.1981, 0.2245], ["O", 0.1226, 0.1666, 0.913], ["N", 0.2761, 0.6144, 0.8235], ["O", 0.9162, 0.9047, 0.9444], ["O", 0.3773, 0.3021, 0.4626], ["O", 0.709, 0.8064, 0.9315], ["Sm", 0.8612, 0.2957, 0.0841], ["Si", 0.2508, 0.6006, 0.4005], ["O", 0.6625, 0.2069, 0.69], ["O", 0.2422, 0.7343, 0.4541], ["Sm", 0.5417, 0.7928, 0.0469], ["O", 0.4977, 0.4385, 0.6402], ["O", 0.4864, 0.9225, 0.8894], ["Sm", 0.231, 0.0608, 0.7762], ["Sm", 0.7144, 0.5104, 0.9673], ["O", 0.3595, 0.5746, 0.3112], ["O", 0.5334, 0.7238, 0.7058], ["O", 0.0686, 0.9593, 0.5468], ["O", 0.0526, 0.7366, 0.1452], ["O", 0.8695, 0.3872, 0.9076], ["O", 0.3037, 0.2807, 0.239], ["O", 0.3401, 0.7926, 0.0829], ["O", 0.9089, 0.4435, 0.314], ["O", 0.3281, 0.3851, 0.8293], ["O", 0.9268, 0.8319, 0.7297], ["Sm", 0.4837, 0.4804, 0.4465], ["Sm", 0.4195, 0.4833, 0.1357], ["O", 0.766, 0.5786, 0.7729], ["O", 0.1422, 0.8916, 0.2964], ["O", 0.974, 0.1204, 0.3599], ["N", 0.4874, 0.0084, 0.1139], ["Sm", 0.5327, 0.2058, 0.5411], ["O", 0.5027, 0.0066, 0.5273], ["Sm", 0.4879, 0.907, 0.6948], ["Sm", 0.4736, 0.5608, 0.7955], ["Sm", 0.8503, 0.7596, 0.0688], ["Si", 0.7491, 0.0891, 0.6574], ["N", 0.0444, 0.6265, 0.6108], ["O", 0.1291, 0.1902, 0.6811], ["O", 0.5902, 0.1293, 0.9429], ["O", 0.293, 0.8938, 0.6609], ["Si", 0.0216, 0.8363, 0.2487], ["O", 0.7845, 0.0932, 0.517], ["O", 0.6538, 0.3531, 0.4841], ["Sm", 0.2432, 0.2586, 0.0405], ["Sm", 0.0027, 0.4677, 0.484], ["O", 0.107, 0.3085, 0.478]]}, "structure_after_r2scan": {"lattice_angstrom": [[11.598, 0.028, 0.128], [0.028, 11.331, -0.347], [0.128, -0.347, 11.666]], "sites_fractional": [["O", 0.0981, 0.4169, 0.8524], ["O", 0.9161, 0.3728, 0.6468], ["O", 0.0533, 0.3136, 0.129], ["O", 0.1835, 0.1024, 0.1424], ["Sm", 0.9797, 0.7931, 0.5373], ["O", 0.5983, 0.4213, 0.8419], ["O", 0.1352, 0.5298, 0.354], ["O", 0.8721, 0.1585, 0.982], ["N", 0.498, 0.1338, 0.3386], ["Si", 0.5174, 0.9891, 0.3762], ["Sm", 0.1207, 0.2434, 0.3006], ["O", 0.3625, 0.1057, 0.9187], ["O", 0.6754, 0.4075, 0.1113], ["Si", 0.4786, 0.0364, 0.9623], ["O", 0.2866, 0.5414, 0.5323], ["O", 0.5125, 0.6073, 0.9925], ["Si", 0.2236, 0.4714, 0.8943], ["O", 0.9256, 0.9238, 0.1928], ["Sm", 0.7601, 0.0108, 0.8872], ["O", 0.1432, 0.8578, 0.8253], ["Sm", 0.3144, 0.9659, 0.1865], ["Sm", 0.96, 0.5386, 0.7881], ["Sm", 0.5576, 0.22, 0.1533], ["Sm", 0.2039, 0.7127, 0.9888], ["O", 0.5188, 0.3891, 0.2815], ["Sm", 0.9928, 0.1521, 0.5514], ["Sm", 0.2616, 0.3321, 0.6321], ["Sm", 0.2473, 0.9319, 0.4645], ["O", 0.942, 0.7638, 0.3381], ["O", 0.0009, 0.7063, 0.9006], ["Sm", 0.7352, 0.7562, 0.7104], ["N", 0.6884, 0.9641, 0.7061], ["O", 0.633, 0.5901, 0.3854], ["Sm", 0.801, 0.0677, 0.3212], ["Si", 0.368, 0.2071, 0.3475], ["O", 0.8648, 0.1183, 0.7229], ["Si", 0.0057, 0.8349, 0.8426], ["Sm", 0.9808, 0.2471, 0.8291], ["Sm", 0.0151, 0.0676, 0.0666], ["Sm", 0.7237, 0.3917, 0.6861], ["O", 0.2647, 0.1128, 0.3756], ["Sm", 0.0478, 0.5253, 0.1758], ["N", 0.2243, 0.5047, 0.0414], ["O", 0.8892, 0.5548, 0.0672], ["Sm", 0.4848, 0.2636, 0.8367], ["Sm", 0.2166, 0.699, 0.6652], ["Sm", 0.7127, 0.4162, 0.3198], ["Sm", 0.7254, 0.7471, 0.3491], ["O", 0.4137, 0.9008, 0.337], ["O", 0.7942, 0.7542, 0.5294], ["O", 0.4395, 0.3214, 0.0369], ["O", 0.3786, 0.1691, 0.68], ["O", 0.6446, 0.9345, 0.3369], ["O", 0.6977, 0.7274, 0.1505], ["O", 0.7484, 0.2145, 0.2221], ["O", 0.1173, 0.1399, 0.9195], ["N", 0.2645, 0.5928, 0.8215], ["O", 0.9478, 0.9219, 0.9455], ["O", 0.3723, 0.3022, 0.4593], ["O", 0.7238, 0.818, 0.9304], ["Sm", 0.8546, 0.3321, 0.0835], ["Si", 0.2447, 0.5993, 0.4111], ["O", 0.654, 0.1993, 0.6918], ["O", 0.2059, 0.7333, 0.4592], ["Sm", 0.5479, 0.8039, 0.0475], ["O", 0.4636, 0.4076, 0.6519], ["O", 0.4905, 0.9138, 0.8816], ["Sm", 0.2287, 0.0535, 0.7701], ["Sm", 0.7019, 0.5296, 0.9716], ["O", 0.3556, 0.5837, 0.3242], ["O", 0.5357, 0.7121, 0.6915], ["O", 0.0729, 0.9713, 0.5491], ["O", 0.0587, 0.7375, 0.1409], ["O", 0.8446, 0.384, 0.8919], ["O", 0.3215, 0.2707, 0.235], ["O", 0.3419, 0.8007, 0.0769], ["O", 0.9097, 0.4448, 0.3079], ["O", 0.3083, 0.36, 0.8483], ["O", 0.9235, 0.84, 0.734], ["Sm", 0.4781, 0.4885, 0.4573], ["Sm", 0.4272, 0.4945, 0.1413], ["O", 0.7674, 0.5769, 0.7753], ["O", 0.1383, 0.898, 0.2926], ["O", 0.9746, 0.136, 0.3539], ["N", 0.4899, 0.0135, 0.1014], ["Sm", 0.5266, 0.21, 0.5433], ["O", 0.509, 0.0017, 0.5169], ["Sm", 0.4929, 0.9043, 0.6841], ["Sm", 0.4667, 0.5617, 0.793], ["Sm", 0.865, 0.7592, 0.0571], ["Si", 0.7441, 0.0855, 0.6533], ["N", 0.0382, 0.622, 0.6233], ["O", 0.1273, 0.1928, 0.6898], ["O", 0.5898, 0.1248, 0.9339], ["O", 0.3012, 0.8908, 0.6467], ["Si", 0.0236, 0.8342, 0.2491], ["O", 0.7815, 0.0991, 0.5177], ["O", 0.6536, 0.366, 0.499], ["Sm", 0.2473, 0.2562, 0.0359], ["Sm", 0.9948, 0.4689, 0.4897], ["O", 0.1104, 0.3117, 0.4899]]}, "run_times": ["r²SCAN and HSE06 on the channel's crystal in our DFT code (8 atoms): 44 s on 16 vCPUs (Intel Xeon).", "melt, quench and vibrations of the glass with PET-MAD, 6 runs (101 atoms): 2,390 to 2,556 s each on 4 vCPUs (AMD EPYC).", "r²SCAN relaxation of the glass in our DFT code, 6 runs (101 atoms): 159 to 736 s each on 16 vCPUs (AMD EPYC, Intel Xeon).", "levels of the glass in our DFT code, once with HSE06 and twice with dielectric-dependent PBE0, 6 runs (101 atoms): 459 to 633 s each on 16 vCPUs (AMD EPYC, Intel Xeon).", "melt and quench of the insulator on the channel with PET-MAD, 10 runs (227 atoms): 548 to 1,308 s each on 16 vCPUs (AMD EPYC, Intel Xeon).", "r²SCAN relaxation of the stack in our DFT code, 10 runs (227 atoms): 321 to 969 s each on 16 vCPUs (AMD EPYC, Intel Xeon)."]}